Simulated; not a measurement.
{"series": "on α-cristobalite SiO₂(101) with 4.9 single silanols per nm²: first WL₆ binds at O–H and loses L as HL; and in this step an H atom takes the grafted group's L, as HL", "what_changes": "the ligand L", "about": "These values are gathered from the members' own records, and the series may have further members that aren't given here. A pair of members is compared in the methods that have both. The methods disagree on it if two put it in opposite orders, each by more than any stated margin, and it's otherwise too close to tell if one is within that margin. Signs are counted likewise. A percentage is null where the mean size is within the margin. Agreement between methods doesn't show that they're right.", "quantities": [{"quantity": "the reaction energy, in eV", "methods_and_checks": [{"for": ["Cl"], "about": "Plane-wave PAW DFT on slabs in VASP 6.6.1, with no zero-point terms. A learned potential proposed the structures, r²SCAN+rVV10 converged them, and any other method is a single point on those. This sort of step hasn't been checked against measurements. Where 17 of our saddles' energies from the gas were set against experiments, mostly for small molecules on silicon and metals, r²SCAN+rVV10 was off by 0.38 eV on average (70% of their mean size), and too low in 16. On the same structures the error was 0.30 eV (55%) in rev-vdW-DF2, 0.28 eV (51%) in RPBE. These checks, and any counts of repeated searches, are from calculations in our DFT code, another code. On our DFT code's structures for 81 cases, VASP's barriers and energies differed from that code's by a mean 0.016 eV in r²SCAN+rVV10 (1.4% of their mean size), by 0.009 eV or less in HSE06-D3(BJ) and RPBE (under 1%), and by 0.031 eV in rev-vdW-DF2 (3%). In the 38 quickest of 64 cases that were repeated whole, r²SCAN+rVV10's values differed by a median 0.013 eV (1%). But three of those searches ended with another path or site, and had values up to fourfold, or 1.5 eV, apart. RPBE has no dispersion term, so can put a state that dispersion binds, as it does a large adsorbed molecule, far too high. The methods' agreement is therefore also counted without it."}, {"for": ["F"], "about": "Plane-wave PAW DFT on slabs in VASP 6.6.1, with no zero-point terms. A learned potential proposed the structures, r²SCAN+rVV10 converged them, and any other method is a single point on those. This sort of step hasn't been checked against measurements. Where 17 of our saddles' energies from the gas were set against experiments, mostly for small molecules on silicon and metals, r²SCAN+rVV10 was off by 0.38 eV on average (70% of their mean size), and too low in 16. On the same structures the error was 0.30 eV (55%) in rev-vdW-DF2, 0.28 eV (51%) in RPBE. These checks, and any counts of repeated searches, are from calculations in our DFT code, another code. On our DFT code's structures for 81 cases, VASP's barriers and energies differed from that code's by a mean 0.016 eV in r²SCAN+rVV10 (1.4% of their mean size), by 0.009 eV or less in HSE06-D3(BJ) and RPBE (under 1%), and by 0.031 eV in rev-vdW-DF2 (3%). In the 38 quickest of 64 cases that were repeated whole, r²SCAN+rVV10's values differed by a median 0.013 eV (1%). But three of those searches ended with another path or site, and had values up to fourfold, or 1.5 eV, apart. RPBE has no dispersion term, so can put a state that dispersion binds, as it does a large adsorbed molecule, far too high. The methods' agreement is therefore also counted without it. A value “on a cluster” is a hybrid's on the slab, corrected to the named method on a cluster that is cut from it, and so isn't independent of that hybrid's."}], "members": [{"member": "Cl", "r²SCAN+rVV10": -1.95, "HSE06-D3(BJ)": -2.29, "rev-vdW-DF2": -1.86, "RPBE": -2.31}, {"member": "F", "note": "In RPBE another of its products lies lower. Its radical was aimed by rule, with no wider search.", "r²SCAN+rVV10": -1.08, "HSE06-D3(BJ)": -1.41, "rev-vdW-DF2": -1.03, "RPBE": -0.78}], "agreement": {"margin": 0.03, "all methods but RPBE": {"on_each_member's_sign": {"agree": 2, "disagree": 0}, "on_each_pair's_order": {"agree": 1, "disagree": 0}}, "all methods": {"on_each_member's_sign": {"agree": 2, "disagree": 0}, "on_each_pair's_order": {"agree": 1, "disagree": 0}}, "HSE06-D3(BJ) against r²SCAN+rVV10": {"on_each_member's_sign": {"agree": 2, "disagree": 0}, "on_each_pair's_order": {"agree": 1, "disagree": 0}, "mean_difference": -0.335, "mean_absolute_difference_as_percent_of_the_mean_size": 22.1, "mean_absolute_difference_in_changes_between_members_as_percent_of_their_mean_size": 1.1}, "rev-vdW-DF2 against r²SCAN+rVV10": {"on_each_member's_sign": {"agree": 2, "disagree": 0}, "on_each_pair's_order": {"agree": 1, "disagree": 0}, "mean_difference": 0.07, "mean_absolute_difference_as_percent_of_the_mean_size": 4.6, "mean_absolute_difference_in_changes_between_members_as_percent_of_their_mean_size": 4.6}, "RPBE against r²SCAN+rVV10": {"on_each_member's_sign": {"agree": 2, "disagree": 0}, "on_each_pair's_order": {"agree": 1, "disagree": 0}, "mean_difference": -0.03, "mean_absolute_difference_as_percent_of_the_mean_size": 21.8, "mean_absolute_difference_in_changes_between_members_as_percent_of_their_mean_size": 75.9}}}]}